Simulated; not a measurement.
{"formula": "CdSnF6", "space_group": "R-3", "property": "Seebeck coefficient against doping and temperature", "of": {"carriers": "electrons"}, "method": {"name": "Boltzmann equation at a constant relaxation time, on HSE06's bands with spin–orbit coupling, as our own script fitted them to its levels and r²SCAN's", "program": "The DFT code and BoltzTraP2 26.3.1", "known_error": "In our only tests with gaps over 1 eV in r²SCAN, on three oxides and TiCoSb, whose gaps reach 2.2 eV, it fell short of all 14 measured coefficients, typically by a third."}, "notes": ["BoltzTraP2 interpolated the bands from 176 k-points that symmetry leaves distinct, and misses further points near the edges by about 2 meV.", "Each mass is that of one parabolic band with as many electrons and the same conductivity or Seebeck coefficient.", "The values without an axis are for grains of all orientations side by side.", "While one sign of carrier conducts, the coefficient depends on how the relaxation time changes with energy, and not on its length. The second set of values has scattering in proportion to the density of states, which in doped crystals missed measurements by more, nearly always falling short, and sometimes had the wrong sign.", "The highest power factor is sought among the dopings of 10¹⁷ to 10²¹ per cm³ that give the coefficient the carriers' own sign, and leave the Fermi level within 0.5 eV of the gap.", "Doping only moves the Fermi level in the static crystal's bands, which is crude at 10²¹ per cm³. Phonon drag and polarons are left out, and whether the crystal can be so doped or so heated isn't calculated.", "The remaining notes are on the crystal's structure and ground state.", "The gap of a halide in r²SCAN is typically 25 to 35% too narrow, by our tests."], "caution": "Some of these results are doubtful; see the notes after them.", "structure": {"cell": {"a": 5.287, "c": 14.849}, "sites": [["Cd", "3a", 0, 0, 0], ["Sn", "3b", 0, 0, 0.5], ["F", "18f", 0.0158, 0.3109, 0.5775]], "relaxed_in": "r²SCAN", "starting_structure": "a calculated one from the Materials Project"}, "values": {"net_doping_per_cm3": [1e+18, 1e+19, 1e+20, 1e+21], "seebeck_coefficient_microvolt_per_K": {"300 K": [-410, -219, -72, null], "600 K": [-501, -305, -129, null], "900 K": [-554, -357, -171, null]}, "seebeck_coefficient_with_scattering_by_density_of_states_microvolt_per_K": {"300 K": [-361, -176, -48, null], "600 K": [-453, -259, -94, null], "900 K": [-506, -310, -131, null]}, "seebeck_coefficient_by_axis_microvolt_per_K": {"a": {"300 K": [-410, -219, -72, null], "600 K": [-500, -305, -129, null], "900 K": [-553, -356, -171, null]}, "c": {"300 K": [-410, -219, -72, null], "600 K": [-501, -305, -129, null], "900 K": [-554, -357, -172, null]}}, "conductivity_over_relaxation_time_1e18_per_ohm_m_s": {"300 K": [0.053, 0.53, 5.2, null], "600 K": [0.052, 0.52, 5.1, null], "900 K": [0.051, 0.51, 5.1, null]}, "conductivity_over_relaxation_time_by_axis_1e18_per_ohm_m_s": {"a": {"300 K": [0.051, 0.51, 5.0, null], "600 K": [0.05, 0.5, 4.9, null], "900 K": [0.049, 0.49, 4.8, null]}, "c": {"300 K": [0.057, 0.57, 5.6, null], "600 K": [0.057, 0.56, 5.6, null], "900 K": [0.056, 0.56, 5.5, null]}}, "fermi_level_above_the_conduction_band_bottom_eV": {"300 K": [-0.06, 0.01, 0.14, null], "600 K": [-0.17, -0.05, 0.13, null], "900 K": [-0.31, -0.12, 0.1, null]}, "conductivity_mass_in_electron_masses": {"300 K": [0.53, 0.53, 0.54, null], "600 K": [0.54, 0.54, 0.55, null], "900 K": [0.55, 0.55, 0.56, null]}, "seebeck_mass_in_electron_masses": {"300 K": [0.52, 0.53, 0.53, null], "600 K": [0.53, 0.53, 0.53, null], "900 K": [0.53, 0.53, 0.53, null]}, "highest_power_factor_over_relaxation_time_1e10_W_per_m_K2_s": {"300 K": 3.0, "600 K": 8.5, "900 K": 15}, "doping_at_that_power_factor_per_cm3": {"300 K": 4e+19, "600 K": 1e+20, "900 K": 2e+20}, "seebeck_coefficient_at_that_power_factor_microvolt_per_K": {"300 K": -128, "600 K": -131, "900 K": -134}, "gap_of_these_bands_eV": 6.24}, "ground_state": {"method": "r²SCAN", "program": "dft", "energy_above_hull_meV_per_atom": 0, "magnetic_order": "none"}, "notes_on_the_results": {"notes": ["The bands are r²SCAN's, corrected by a fit to HSE06's own levels at 46 k-points. Near the edges the fit misses a point that is left out of it by about 6 meV, on average.", "The bands have a gap of 6.24 eV, against a gap of 4.88 eV in r²SCAN with spin–orbit coupling.", "Within 0.3 eV of their bottom, the conduction bands have minima at Γ (one valley).", "A null Seebeck coefficient at one doping is where the Fermi level would lie over 0.5 eV beyond the gap, which wasn't calculated."]}, "run_times": {"this_property": ["r²SCAN+SOC single point with band energies, 4 runs (8 atoms, 98 k-points): from 8 s (bands at 19 k-points) to 11 s (bands at 24 k-points) on 16 vCPUs (AMD EPYC), summing to 39 s.", "r²SCAN+SOC single point with band energies (8 atoms, 98 k-points, bands at 10 k-points): 16 s on 4 vCPUs (AMD EPYC).", "Gaussian-process model of a hybrid's correction to the bands, 3 runs: 2 s each on 4 vCPUs (AMD EPYC), summing to 6 s.", "HSE06+SOC single point with band energies, 2 runs (8 atoms, 50 k-points, light settings): 59 s (bands at 16 k-points) and 65 s (bands at 20 k-points) on 16 vCPUs (AMD EPYC).", "BoltzTraP2, band interpolation and Boltzmann transport (8 atoms, 11 bands, 176 irreducible k-points): 9 s on 4 vCPUs (AMD EPYC).", "BoltzTraP2, band interpolation and search for valleys (8 atoms, 11 bands, 176 irreducible k-points): 3 s on 4 vCPUs (AMD EPYC).", "Together these used 46 vCPU-minutes."]}}